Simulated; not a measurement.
{"formula": "ZrIr4Zn2Sn", "space_group": "P4/mmm", "property": "Bader charges", "method": {"name": "r²SCAN, with Bader's analysis of the density", "program": "our DFT code", "known_error": "In our tests on over 100 crystals, our DFT code's and VASP's mean charges of an element differed by 0.01 e in the median, and by about 0.3 e at most, in perchlorates, where our DFT code's match a calculation with all the electrons."}, "notes": ["Sites are numbered by element in the order of the structure's list, and are given only where an element's atoms differ by 0.05 e or more.", "A Bader charge is not an oxidation state: in a salt it's usually smaller, and in an alloy it also counts how the atoms share the space.", "Our own script averages the atoms' charges, and gives any maximum of the density on a bond between two like atoms of a non-metal or metalloid to those atoms.", "Electrons between the atoms, as in an electride, count as an atom's unless the density has a maximum there.", "The values leave out spin–orbit coupling."], "values": {"mean_charges_e": {"Zr": 1.84, "Ir": -0.98, "Zn": 0.54, "Sn": 0.99}, "charges_of_unlike_sites_e": {"Zn1": 0.63, "Zn2": 0.45}, "mean_basin_volumes_Å3": {"Zr": 11.5, "Ir": 19.3, "Zn": 10.6, "Sn": 13.5}}, "structure": {"cell": {"a": 4.241, "c": 6.864}, "sites": [["Zr", "1a", 0, 0, 0], ["Ir", "4i", 0, 0.5, 0.2558], ["Zn", "1b", 0, 0, 0.5], ["Zn", "1c", 0.5, 0.5, 0], ["Sn", "1d", 0.5, 0.5, 0.5]], "relaxed_in": "r²SCAN", "starting_structure": "a calculated one from the Open Quantum Materials Database"}, "ground_state": {"method": "r²SCAN", "program": "our DFT code", "energy_above_hull_meV_per_atom": 61, "magnetic_order": "none"}, "run_times": {"this_property": ["Our DFT code, r²SCAN single point with Bader charges (8 atoms, 720 k-points): 29 s on 4 vCPUs (AMD EPYC)."]}}